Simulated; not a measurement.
{"formula": "NiFe(PO4)2", "space_group": "R3", "property": "effective masses", "method": {"name": "r²SCAN+U without spin–orbit coupling or phonons, as the bare bands' conductivity masses, averaged over each edge's carriers at 300 K", "program": "The DFT code and BoltzTraP2 26.3.1"}, "notes": ["A carrier's mass is the harmonic mean over directions.", "The distance to the next band is the least at one k-point, among the states within 0.1 eV of the edge.", "The moments are held in their order, which a real crystal may have lost at 300 K. Another order, even of nearly the same energy, can halve or double a heavy mass.", "Values are capped at 50 mₑ. A heavier mass is only rough, and the interpolation's noise can make it far too light.", "These masses can depend strongly on the U, and with the same U two codes differed by a quarter in one of our tests. Real carriers in such a crystal may hop as small polarons, which are left out.", "The remaining notes are on the crystal's structure and ground state.", "In our tests on oxides, the gap in r²SCAN with a U missed measured ones by 0.5 eV on average, and was about as often too wide as too narrow.", "r²SCAN+U can choose the wrong magnetic order, or give one to a crystal that really has none."], "caution": "Some of these results are doubtful; see the notes after them.", "values": {"electron_mass_mₑ": 8.2, "electron_masses_by_direction_mₑ": {"in the ab plane": 5.5, "along c": "over 50"}, "electron_density_of_states_mass_mₑ": 5.5, "effective_density_of_conduction_states_at_300_K_per_cm3": 3.3e+20, "distance_to_the_next_conduction_band_of_its_spin_eV": 0.11, "hole_mass_mₑ": "over 50", "hole_masses_by_direction_mₑ": {"in the ab plane": "over 50", "along c": "over 50"}, "hole_density_of_states_mass_mₑ": 20, "effective_density_of_valence_states_at_300_K_per_cm3": 2.2e+21, "distance_to_the_next_valence_band_of_its_spin_eV": 0.0}, "structure": {"cell": {"a": 8.494, "c": 20.217}, "sites": [["Ni", "3a", 0, 0, 0], ["Ni", "3a", 0, 0, 0.2208], ["Ni", "3a", 0, 0, 0.5041], ["Fe", "3a", 0, 0, 0.3619], ["Fe", "3a", 0, 0, 0.7177], ["Fe", "3a", 0, 0, 0.8629], ["P", "9b", 0.0046, 0.7021, 0.1085], ["P", "9b", 0.0395, 0.3661, 0.2792], ["O", "9b", 0.0078, 0.2026, 0.6746], ["O", "9b", 0.0197, 0.8369, 0.4316], ["O", "9b", 0.0339, 0.8418, 0.7934], ["O", "9b", 0.0582, 0.8431, 0.1647], ["O", "9b", 0.1385, 0.6753, 0.7149], ["O", "9b", 0.1682, 0.4847, 0.9584], ["O", "9b", 0.1732, 0.4684, 0.5941], ["O", "9b", 0.1769, 0.444, 0.2221]], "relaxed_in": "r²SCAN+U (U = 2.4 eV on Ni and 2.5 eV on Fe)", "starting_structure": "a calculated one from the Alexandria database"}, "ground_state": {"method": "r²SCAN+U", "program": "dft", "energy_above_hull_meV_per_atom": 119, "magnetic_order": "antiferromagnetic"}, "notes_on_the_results": {"notes": ["Electrons: 5.48 mₑ in the ab plane and 6100 along c, with a harmonic mean of 8.21. Their density-of-states mass, with all bands and valleys, is 5.52 mₑ. At the edge's own wavevector, the next band of its spin lies 0.28 eV higher. Among the states within 0.1 eV of the edge, that vertical distance falls to about 0.11 eV.", "Holes: 77 mₑ in the ab plane and 66 along c, with a harmonic mean of 73. Their density-of-states mass, with all bands and valleys, is 19.7 mₑ. At the edge's own wavevector, the next band of its spin lies 0.04 eV lower. Among the states within 0.1 eV of the edge, that vertical distance falls to zero.", "The gap of these bands, 0.78 eV, is well under HSE06's, 1.64, but HSE06 can overstate the gaps of such compounds, so either may be the nearer.", "The magnetic cell is twice as large as the crystal's primitive cell. That folds the bands, so the next band can be the same one, brought from another wavevector."], "on_the_method": {"known_error": "We have no test on magnets or on bands as narrow as its electrons' and holes', whose masses depend strongly on the functional and the U, and whose real carriers often hop as small polarons."}}, "run_times": {"this_property": ["r²SCAN+U single point with band energies, 7 runs (72 atoms, 49 k-points, spin-polarised): from 93 s (bands at 1 k-point) to 18 min (bands at 160 k-points) on 16 vCPUs (Intel Xeon), summing to 73 min.", "BoltzTraP2, band interpolation and Boltzmann transport (72 atoms, 34 bands, 80 irreducible k-points): 5 s on 4 vCPUs (Intel Xeon).", "Together these used 19 vCPU-hours."]}}